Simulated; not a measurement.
{"formula": "Zr3B4", "space_group": "Immm", "property": "orbital make-up of the electronic states", "method": {"name": "r²SCAN, with Löwdin's projections of the states", "program": "our DFT code", "known_error": "In our tests on 61 crystals, our DFT code and VASP agreed within 0.05 eV on a centre and 1 point on a share nine times in ten, but another choice of orbitals often changes a share by 10 to 60% of itself, and typically moves a centre by 0.1 eV, or by 0.3 for an early metal's d and 0.7 for a metal's p."}, "notes": ["Our DFT code projects the states on free atoms' orbitals, made orthogonal by Löwdin's method, and our own script averages over energy, so counts and shares are approximate.", "A shell's centre is the mean energy of the middle 80% of its filled states, over all its element's atoms, and its marks are the means around their 10% and 90% points. Its count includes its share of the bonds, so a formally empty shell has one too.", "Energies are from the Fermi level, and states are counted down to −17 eV. A shell may have gaps between its marks, so its centre is a mean and needn't be a level. Weight in a distant band can pull a mark far out, and the centre too.", "Densities of states are of both spins, and are converged to about 5%, except beside narrow peaks and in dips. Those at the Fermi level are averaged over about 0.1 eV, so beside a steep edge they take in its tail.", "The rest of the states lies in shells that aren't named, such as most elements' outer s, or in no orbital, as between the atoms. Most metals' empty p shells aren't projected on, so their neighbours' counts and shares take in part of that weight."], "caution": "The crystal's structure or ground state is in some doubt; see the notes after the results.", "values": {"filled_shells": {"Zr 4d": {"electrons_per_atom": 2.9, "centre_eV": -2.29, "lower_mark_eV": -6.9, "upper_mark_eV": -0.3}, "B 2p": {"electrons_per_atom": 2.5, "centre_eV": -3.59, "lower_mark_eV": -7.9, "upper_mark_eV": -1.4}}, "states_at_the_fermi_level_per_eV_per_atom": 0.41, "mean_states_per_eV_per_atom_in_ranges_from_the_fermi_level": {"−1.5 to 0 eV": 0.43, "−0.3 to 0 eV": 0.53, "0 to 0.3 eV": 0.33, "0 to 1.5 eV": 0.21}, "shares_at_the_fermi_level_percent": {"Zr 4d": 76, "B 2p": 17, "the rest": 7}, "states_at_the_fermi_level_per_eV_per_atom_of_its_element": {"Zr 4d": 0.73, "B 2p": 0.12}}, "structure": {"cell": {"a": 3.211, "b": 3.551, "c": 14.894}, "sites": [["Zr", "2a", 0, 0, 0], ["Zr", "4j", 0.5, 0, 0.1826], ["B", "4i", 0, 0, 0.4377], ["B", "4j", 0.5, 0, 0.3747]], "relaxed_in": "r²SCAN", "starting_structure": "a calculated one from the Alexandria database"}, "ground_state": {"method": "r²SCAN", "program": "our DFT code", "energy_above_hull_meV_per_atom": 38, "magnetic_order": "ferromagnetic", "kind_of_order_is_decided_in_this_method": false}, "notes_on_the_results": {"notes": ["Within 1.5 eV of the Fermi level the density of states, per eV and atom and averaged over about 0.1 eV, is highest (0.55) at −0.20 eV. Within 1.5 eV of the Fermi level it is lowest (0.13) at +0.85 eV.", "The remaining notes are on the crystal's structure and ground state.", "The magnetic order is undecided, since the lowest states are too close to rank with confidence. DFT often gives a metal weak moments that the real one lacks, so this one's may not be real."]}, "run_times": {"this_property": ["Our DFT code, r²SCAN single point with density of states (7 atoms, 11×11×11 k-mesh, 21×21×21 k-mesh for the density of states, spin-polarised): 33 s on 16 vCPUs (AMD EPYC)."]}}